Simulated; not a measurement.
{"formula": "TlVO(SO4)2", "space_group": "P2_12_12_1", "property": "point defect", "of": {"defect": "N on O's site", "site": ["O", "4a", 0.0533, 0.5866, 0.3601]}, "method": {"name": "r²SCAN supercell at one k-point, searched from several starting structures in PBEsol, corrected for its size, and set against HSE06's band edges", "program": "VASP 6.6.1, with our DFT code for the band edges and the permittivity, and pydefect 0.10.1 for the correction", "known_error": "Twenty-four acceptors' levels were 0.26 eV from measured ones on average, and mostly too deep; formation energies were 0.5 eV off for Schottky and Frenkel pairs, nearly all in halides, and a like calculation of neutral oxygen vacancies was 0.8 eV off."}, "notes": ["Only the nearest neighbours are listed, so longer bonds may be left out.", "The remaining notes are on the crystal's structure and ground state.", "The gap in r²SCAN is typically 20 to 30% too narrow, by our tests."], "caution": "Some of these results are doubtful; see the notes after them.", "values": {"stable_charges": null, "transition_levels": null, "formation_energy_with_fermi_level_at_valence_band_top_eV": null, "formation_energy_with_fermi_level_in_mid_gap_eV": null}, "structure": {"cell": {"a": 4.945, "b": 8.846, "c": 16.95}, "sites": [["Tl", "4a", 0.2254, 0.0865, 0.4446], ["V", "4a", 0.2471, 0.1692, 0.1918], ["S", "4a", 0.2436, 0.3755, 0.9255], ["S", "4a", 0.2467, 0.7706, 0.1991], ["O", "4a", 0.0214, 0.1928, 0.2855], ["O", "4a", 0.026, 0.9156, 0.6116], ["O", "4a", 0.0463, 0.3327, 0.7383], ["O", "4a", 0.0533, 0.5866, 0.3601], ["O", "4a", 0.2079, 0.2327, 0.6151], ["O", "4a", 0.2138, 0.5176, 0.4889], ["O", "4a", 0.2437, 0.336, 0.163], ["O", "4a", 0.2409, 0.7821, 0.445], ["O", "4a", 0.2459, 0.0828, 0.7371]], "relaxed_in": "r²SCAN", "starting_structure": "a calculated one from the Materials Cloud three-dimensional crystals database, as copied in the data set Massive Atomic Diversity"}, "ground_state": {"method": "r²SCAN", "program": "our DFT code", "energy_above_hull_meV_per_atom": 0, "magnetic_order": "none"}, "notes_on_the_results": {"notes": ["Charges from +3 to −1 were calculated, in a supercell of 104 atoms whose images lie 9.9 Å apart. There, at one mean-value k-point, away from Γ, VASP relaxed 18 defect structures with PBEsol, and then, with r²SCAN, the best at each charge that the defect held. A relaxation stops, often at its first step in the second functional, once it is predicted to gain under 4 meV more in the first or 8 meV in the second, and that gain is counted. One that runs out of steps may have up to 50 meV left. The size correction (after Kumagai and Oba) uses a static permittivity of 7.6 to 19.0 by axis. Of three sites it is on the one that is lowest at a charge of −1, by 0.94 and 0.96 eV in PBEsol. Its other charges were started only there, and on another site its levels may differ. Of the nine sites that O has, only three were calculated.", "The band edges are HSE06's, by our DFT code, 2.7 eV apart. Aligned by the mean electrostatic potential, HSE06's valence-band top lies 0.46 eV below r²SCAN's, and its conduction-band bottom 0.53 eV above r²SCAN's, whose gap is 1.73 eV with the supercell's settings. These values leave out spin–orbit coupling, which hardly changes the ground state's gap. Unless it is said below, a deep level stays put while those edges move, so its depth changes by that edge's shift.", "The defect's levels aren't settled, since at a charge of −1 a run didn't finish or didn't settle, and at a charge of +3 and +2 the whole cell rearranged.", "The study goes on without counting those runs of the defect, so none of the numbers below is settled. As the Fermi level rises through the gap, the defect's charge goes from +3 to +1, then 0, then −1. (+3/+1) lies 0.21 eV above the valence-band top and 2.51 eV below the conduction-band bottom. It takes more than one electron at once (negative U), and there the charge +2 lies 0.69 eV higher. (+1/0) lies 1.11 eV above the valence-band top and 1.61 eV below the conduction-band bottom. (0/−1) lies 1.61 eV above the valence-band top and 1.11 eV below the conduction-band bottom.", "At a charge of −1, it has 1 S at 1.56 Å and 1 V at 1.74 Å, where O had 1 S at 1.53 Å and 1 V at 1.87 Å. At a charge of 0, with one unpaired electron and 47% of the atoms' spin on one N, it has 1 S at 1.58 Å and 1 V at 1.83 Å, where O had 1 S at 1.53 Å and 1 V at 1.87 Å, and lies 0.3 Å off the site. At a charge of +1, it has 1 O at 1.40 Å, 1 S at 1.70 Å and 1 V at 1.87 Å, where O had 1 S at 1.53 Å and 1 V at 1.87 Å, and lies 0.3 Å off the site, and 2 O atoms have moved 1.3 to 1.5 Å towards the defect's site. At a charge of +3, it has 1 S at 1.61 Å, 1 O at 1.64 Å and 1 V at 2.02 Å, where O had 1 S at 1.53 Å and 1 V at 1.87 Å, and lies 0.7 Å off the site, and 3 O atoms have moved 1.0 to 1.1 Å off their sites.", "Formation energy, not settled: 4.16 eV with the Fermi level in mid-gap (2.64 eV at the valence-band top and 3.04 eV at the conduction-band bottom), under the conditions of growth that favour the defect most, with chemical potentials, counted from the elements at 0 K, of −1.03 eV for N and −1.12 eV for O, in equilibrium with N₂ gas at 1000 K and 1 bar and solid TlV(SO₄)₂ from Alexandria.", "At a charge of −1 the defect can capture a hole from the valence-band top, which frees 1.61 eV. Its luminescence isn't settled, since its levels aren't, so these numbers are only for information. The atoms then move, by 7.3 amu^½ Å in mass-weighted distance, and give 1.00 eV to phonons, so the emission peaks at 0.60 eV. Of that relaxation, 0.23 eV is the correction for the cell's size, mostly for the ions' polarisation beyond it. The motion and its forces are only those within the cell. By the forces that set off that motion, the phonons' mean energy is 42 meV, and so the Huang–Rhys factor is 24. That makes the band 0.48 eV wide at half its height in the cold, and 0.59 eV at 300 K. The two states' parabolas cross 0.09 eV up, which is the classical barrier to capture without light. Any error in HSE06's gap passes into these energies.", "At a charge of +3, +2 and −1 at least one starting structure didn't settle, or rearranged the whole cell, and is left out. That near the valence-band top, and at so high a charge, (+3/+1) may not lie in the gap at all, given the error of the correction for the cell's size.", "These further numbers aren't settled. States at a charge of +3 and +2 aren't counted, since the whole cell rearranged. If they are counted, then by r²SCAN's own states, at +3, +2, +1, 0 and −1, (+2/0) lies 1.23 eV above the valence-band top, and the uncounted state at a charge of +3 misses being stable by 0.70 eV."]}, "run_times": {"this_property": ["Our DFT code, r²SCAN single point (52 atoms, 12 k-points): 31 s on 4 vCPUs (AMD EPYC).", "Our DFT code, r²SCAN single point (52 atoms, 60 k-points): 28 s on 16 vCPUs (AMD EPYC).", "Our DFT code, HSE06 single point with band energies (52 atoms, 18 k-points, bands at 2 k-points): 5.9 min on 32 vCPUs (AMD EPYC).", "Our DFT code, r²SCAN single point with band energies (52 atoms, 30 k-points, bands at 4 k-points): 21 s on 16 vCPUs (AMD EPYC).", "Our DFT code, r²SCAN DFPT Γ-point phonons, permittivity and Born charges with their ground state (52 atoms, 24 k-points, further k-points of its own for the field's response): 8.4 min on 16 vCPUs (AMD EPYC).", "Our DFT code, r²SCAN DFPT Γ-point phonons with their ground state (52 atoms, 80 k-points): 15 min on 16 vCPUs (AMD EPYC).", "pydefect, finite-size charge corrections, 21 runs: 2 to 3 s each on 4 vCPUs, summing to 54 s.", "Its runs, timed or not, include those on the perfect crystal, and any on an element, but not those behind its hull of competing phases."]}}